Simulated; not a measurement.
{"formula": "Ac2IF5", "space_group": "Immm", "property": "refractive index and optical absorption", "method": {"name": "r²SCAN by independent particles, moved to HSE06's gap, without excitons, local fields, phonons or spin–orbit coupling", "program": "dft", "known_error": "In our tests on 54 crystals with direct gaps over 1.2 eV, it missed the refractive index measured below the gap by 3% on average, while Abbe numbers were about a quarter too high, and absorption near the edge was often only half the measured."}, "notes": ["If p, d or f levels of I form a band edge, spin–orbit coupling mixes them, which can shrink the spread between polarisations.", "The onsets rest on HSE06's gap, which is too narrow in such halides, and leave out excitons, which lower a real edge and so take back part of that error. In our tests on five, that gap lay from 1.5 eV under the measured edge of absorption to 0.3 above it.", "The remaining notes are on the crystal's structure and ground state.", "The gap of a halide in r²SCAN is typically 25 to 35% too narrow, by our tests.", "With spin–orbit coupling a gap in r²SCAN is usually too narrow, so it needn't be nearer the real one than the gap without."], "caution": "Some of these results are doubtful; see the notes after them.", "structure": {"cell": {"a": 4.297, "b": 7.404, "c": 10.623}, "sites": [["Ac", "4i", 0, 0, 0.2772], ["I", "2b", 0, 0.5, 0.5], ["F", "2c", 0.5, 0.5, 0], ["F", "8l", 0, 0.3183, 0.1903]], "relaxed_in": "r²SCAN", "starting_structure": "a calculated one from the Alexandria database"}, "values": {"refractive_index_at_long_wavelengths": 1.74, "electronic_permittivity": 3.03, "refractive_index_at_589_nm": 1.77, "refractive_index_at_589_nm_by_polarisation": {"along a": 1.77, "along b": 1.71, "along c": 1.81}, "birefringence_at_long_wavelengths": 0.089, "birefringence_at_589_nm": 0.099, "abbe_number": 41, "onset_of_direct_absorption_at_1_per_μm_eV": 5.89, "onset_above_band_gap_eV": 0.11, "onset_of_direct_absorption_at_10_per_μm_eV": 6.35, "direct_absorption_at_589_nm_per_μm": 0, "efficiency_of_an_ideal_solar_cell_0.5_μm_thick_by_direct_absorption_percent": 0.0}, "ground_state": {"method": "r²SCAN", "program": "dft", "energy_above_hull_meV_per_atom": 38, "magnetic_order": "none"}, "notes_on_the_results": {"notes": ["Every transition is moved up by 0.44 eV, which makes the least direct gap 5.78 eV, as in HSE06. That is also its band gap.", "The transition across r²SCAN's least direct gap, at Γ, is allowed: its Kane energy 2|p|²/m is 2.58 eV, as a mean over polarisations (7.7 along a, 0.00 along b and 0.00 along c).", "Some polarisation reaches 1 per μm at 5.80 eV, and at 6.50 eV all of them do, a spread of 0.71 eV. By axis, it is first reached at 5.80 eV along a, 6.07 eV along b and 6.50 eV along c.", "Up to 13 eV, the mean ε₂, smoothed by 0.1 eV, has peaks of 6.8 at 7.9 eV and 3.9 at 12.2 eV.", "Spin–orbit coupling, which is left out, narrows the least direct gap by 0.22 eV, and may move the onsets by as much."]}, "run_times": {"this_property": ["HSE06 single point with band energies (8 atoms, 45 k-points, bands at 6 k-points): 9 s on 16 vCPUs (AMD EPYC).", "r²SCAN single point with independent-particle optics, 2 runs (8 atoms, 128 k-points): 22 s (1 k-point for the optics, 44 empty bands) and 3.2 min (57 empty bands, k·p interpolation between the k-points) on 4 vCPUs (Intel Xeon).", "Together these used 17 vCPU-minutes."]}}